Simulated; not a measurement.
{"material": "amorphous La₄₀Hf₃₃Al₂₇ oxide", "family": "amorphous high-κ oxides", "design": {"base": "La", "second": "Hf", "second_percent": 33, "third": "Al", "third_percent": 27, "fourth": null, "fourth_percent": 0, "nitrogen": 0}, "nominal_atomic_percent": {"Al": 10.13, "Hf": 12.38, "La": 15.01, "O": 62.48}, "method": "One cell of this glass, which learned potentials quenched from the melt and DFT then relaxed. One cell's values scatter about the glass's. Springs kept the hot anions from pairing. So fast a quench leaves more disorder than a real glass has, and the composition may really crystallise or unmix. VASP then calculated the cells in r²SCAN+rVV10 at one k-point, without spin. A cell counts as relaxed if no force is over 0.15 eV/Å. A learned potential proposes how the ions follow a strain or a field, and directions in which it slides are pinned. That can leave one cell's modulus a fifth too high. The moduli are Voigt's averages, an upper bound. Neighbours are counted within 1.32 times the cation's usual distance to its three nearest anions, and their means are over the cations. The mean bond length averages each kind of bond's median. The formation energy is from the elements' crystals and molecules, whose runs had their own cutoff and k-meshes, with no correction. The electrons' responses are plain r²SCAN's. The spectrum is of independent electrons on a finer mesh, with the empty bands raised by HSE06's shift. Tauc's line is fitted where α is 30,000 to 200,000 per cm, and no gap is given where it ends well below the cells' lowest transitions. The index is at 633 nm, from ε∞ in a finite field, with that spectrum's dispersion.", "check_against_measurements": {"summary": "Against measurements on dense films and bulk glasses of oxides and oxynitrides, this method's mean error, and its root-mean-square error in a change, were: density 1% low and 5% (45 cases); Young's modulus 18% low and 21% (29 cases); index 1% high and 3% (34 cases); dielectric constant κ 3% low and 37% (76 cases); Tauc gap 13% low and 23% (31 cases, and 1 with no value). Over amorphous materials of all sorts, they were 1% high and 2% for 50 bond lengths, and 1% high and 13% for 53 coordination numbers. No formation energy or thermal conductivity was compared.", "properties": {"density": {"bar": "met", "least_change_taken_as_resolved": "12%"}, "Young's modulus": {"bar": "missed, with an error in a change of 21% (23% among films), against a bar of 11% and 64% for predicting no change", "least_change_taken_as_resolved": "26%"}, "refractive index": {"bar": "missed, with an error in a change of 4.1% among films, against a bar of 3.5% and 19% for predicting no change", "least_change_taken_as_resolved": "7%"}, "dielectric constant κ": {"bar": "missed, with an error in a change of 37% (45% among films), against a bar of 15% and 90% for predicting no change", "least_change_taken_as_resolved": "57%"}, "Tauc gap": {"bar": "missed, with an error in a change of 23%, against a bar of 9% and 39% for predicting no change", "least_change_taken_as_resolved": "26%"}, "mean bond length": {"bar": "missed, with an error in a change of 2.7% among films, against a bar of 2% and 22% for predicting no change", "least_change_taken_as_resolved": "4%"}, "mean coordination number": {"bar": "missed, with an error in a change of 13% (15% among films), against a bar of 10% and 69% for predicting no change", "least_change_taken_as_resolved": "17%"}}}, "known_limit": "In the comparison with measurements, five of nine films with much La or Zr had a calculated κ of 1.6 to 1.8 times the measured one, though two of LaLuO₃ had a third too little. So a rise in κ that comes from adding either may not be real.", "atoms_in_the_cell": {"Al": 10, "Hf": 12, "La": 14, "O": 60}, "density_g_per_cm3": 6.602, "youngs_modulus_gpa": 114.736, "mean_coordination": 6.111, "mean_bond_length_angstrom": 2.238, "formation_energy_ev_per_atom": -3.632, "bulk_modulus_gpa": 96.766, "shear_modulus_gpa": 44.048, "failures": [], "structure_from_the_learned_potential": {"cubic_cell_side_angstrom": 11.005, "positions_angstrom": {"Al": [[10.144, 10.505, 1.644], [4.707, 5.509, 1.202], [0.289, 2.096, 3.87], [1.147, 8.169, 2.378], [7.246, 6.102, 7.521], [6.947, 3.308, 0.596], [2.382, 3.935, 2.217], [4.47, 6.036, 6.472], [6.492, 8.566, 3.038], [0.299, 10.223, 4.175]], "Hf": [[9.497, 1.137, 10.276], [1.8, 0.684, 1.209], [5.495, 3.948, 8.621], [1.275, 9.393, 9.962], [7.029, 5.408, 3.439], [7.602, 0.771, 7.448], [3.881, 6.814, 3.717], [6.02, 8.819, 6.015], [0.83, 6.325, 10.732], [4.601, 1.988, 2.018], [6.638, 10.448, 0.012], [1.929, 3.318, 9.949]], "La": [[7.649, 0.73, 3.356], [9.47, 4.276, 8.851], [8.966, 3.486, 5.503], [1.655, 4.03, 6.511], [0.268, 0.66, 7.357], [5.232, 2.746, 5.393], [9.057, 8.745, 8.496], [3.518, 10.649, 4.259], [9.182, 7.869, 4.707], [4.604, 8.049, 9.445], [10.143, 3.836, 1.49], [1.538, 8.077, 6.457], [7.691, 6.568, 0.139], [3.923, 0.768, 8.409]], "O": [[10.77, 1.074, 1.109], [6.341, 9.824, 1.89], [4.115, 4.321, 6.929], [8.584, 2.638, 0.214], [6.068, 10.325, 7.231], [8.683, 5.592, 4.493], [5.144, 6.291, 10.751], [0.709, 9.632, 1.325], [1.169, 0.585, 3.38], [4.341, 7.901, 6.798], [0.387, 8.465, 3.961], [9.057, 10.496, 6.923], [2.396, 7.78, 10.547], [8.734, 10.601, 0.676], [7.722, 0.309, 9.483], [2.156, 9.562, 8.214], [1.185, 10.279, 5.662], [5.541, 6.054, 8.008], [5.016, 8.565, 4.165], [5.348, 1.071, 3.676], [0.008, 2.649, 10.101], [6.894, 4.174, 10.026], [7.391, 4.398, 7.168], [5.511, 6.586, 2.401], [3.619, 3.127, 3.381], [5.282, 3.851, 1.257], [5.49, 5.936, 4.963], [10.554, 4.639, 6.843], [1.468, 4.527, 0.643], [2.871, 6.197, 5.411], [6.972, 8.604, 10.203], [6.895, 3.524, 3.944], [7.49, 1.544, 5.603], [2.685, 2.484, 1.018], [4.887, 10.337, 10.058], [10.416, 7.919, 6.718], [2.755, 8.301, 3.039], [10.61, 10.569, 9.434], [7.753, 4.687, 1.638], [3.754, 0.962, 6.063], [0.286, 2.23, 5.596], [3.245, 5.522, 2.233], [10.91, 7.894, 9.727], [9.751, 10.352, 3.352], [0.946, 3.544, 3.15], [9.224, 1.938, 8.166], [7.815, 7.416, 2.728], [7.289, 9.423, 4.483], [7.454, 7.593, 6.589], [9.938, 5.481, 10.821], [1.45, 5.041, 9.065], [0.448, 6.824, 1.624], [9.593, 2.282, 3.438], [3.547, 0.21, 2.003], [1.872, 2.292, 8.107], [8.312, 6.446, 8.845], [5.88, 2.133, 7.843], [3.971, 3.116, 9.6], [2.137, 0.236, 10.366], [6.37, 1.548, 1.034]]}}, "structure_relaxed_by_dft": {"cubic_cell_side_angstrom": 11.017, "positions_angstrom": {"Al": [[10.166, 10.529, 1.651], [4.703, 5.519, 1.203], [0.293, 2.095, 3.855], [1.157, 8.176, 2.374], [7.238, 6.107, 7.536], [6.956, 3.323, 0.596], [2.385, 3.938, 2.21], [4.476, 6.031, 6.471], [6.498, 8.598, 3.063], [0.309, 10.231, 4.175]], "Hf": [[9.514, 1.139, 10.294], [1.806, 0.686, 1.201], [5.493, 3.937, 8.622], [1.278, 9.412, 9.978], [7.031, 5.423, 3.45], [7.601, 0.772, 7.471], [3.881, 6.813, 3.717], [6.03, 8.84, 6.034], [0.844, 6.334, 10.728], [4.604, 1.992, 2.011], [6.645, 10.468, 0.019], [1.928, 3.314, 9.962]], "La": [[7.665, 0.745, 3.359], [9.455, 4.276, 8.884], [8.973, 3.495, 5.502], [1.643, 4.021, 6.524], [0.247, 0.652, 7.36], [5.254, 2.741, 5.388], [9.058, 8.76, 8.53], [3.524, 10.663, 4.243], [9.192, 7.884, 4.736], [4.603, 8.077, 9.45], [10.159, 3.848, 1.481], [1.555, 8.096, 6.467], [7.674, 6.573, 0.138], [3.918, 0.755, 8.404]], "O": [[10.789, 1.083, 1.103], [6.364, 9.849, 1.904], [4.119, 4.313, 6.938], [8.593, 2.655, 0.199], [6.082, 10.318, 7.29], [8.701, 5.603, 4.495], [5.151, 6.328, 10.777], [0.72, 9.648, 1.322], [1.172, 0.583, 3.367], [4.361, 7.894, 6.812], [0.388, 8.474, 3.953], [9.059, 10.502, 6.935], [2.405, 7.794, 10.543], [8.746, 10.637, 0.696], [7.742, 0.293, 9.503], [2.18, 9.581, 8.229], [1.196, 10.292, 5.657], [5.537, 6.045, 8.024], [5.023, 8.561, 4.182], [5.361, 1.075, 3.661], [0.006, 2.659, 10.121], [6.891, 4.182, 10.032], [7.389, 4.4, 7.174], [5.51, 6.579, 2.41], [3.621, 3.123, 3.374], [5.281, 3.861, 1.245], [5.485, 5.913, 4.958], [10.555, 4.621, 6.875], [1.477, 4.536, 0.636], [2.874, 6.209, 5.43], [6.995, 8.626, 10.226], [6.909, 3.52, 3.934], [7.5, 1.547, 5.619], [2.683, 2.492, 1.01], [4.896, 10.354, 10.08], [10.44, 7.955, 6.739], [2.763, 8.308, 3.039], [10.626, 10.583, 9.45], [7.749, 4.689, 1.641], [3.79, 0.937, 6.06], [0.282, 2.224, 5.586], [3.243, 5.521, 2.239], [10.922, 7.916, 9.747], [9.77, 10.374, 3.363], [0.949, 3.546, 3.144], [9.224, 1.931, 8.189], [7.798, 7.422, 2.764], [7.293, 9.448, 4.509], [7.446, 7.59, 6.596], [9.954, 5.503, 10.833], [1.475, 5.051, 9.076], [0.477, 6.829, 1.608], [9.605, 2.29, 3.427], [3.555, 0.211, 1.991], [1.852, 2.292, 8.112], [8.306, 6.456, 8.858], [5.894, 2.119, 7.856], [3.971, 3.098, 9.602], [2.145, 0.247, 10.366], [6.384, 1.564, 1.025]]}}, "run_times": ["melt and quench on the learned potential PET-MAD-S 1.6 (with VASP's single points, to correct its pressure), 6 runs (96 to 101 atoms): 4,398 to 8,342 s each on 4 vCPUs (AMD EPYC, Intel Xeon).", "r²SCAN+rVV10 relaxation in VASP, 6 runs (96 to 101 atoms): 394 to 8,516 s each on 16 vCPUs (AMD EPYC, Intel Xeon).", "r²SCAN response to a field in VASP, 4 runs (96 to 101 atoms): 1,276 to 2,380 s each on 16 vCPUs (AMD EPYC, Intel Xeon).", "r²SCAN+rVV10 force constants in VASP, 4 runs (96 to 101 atoms): 820 to 1,933 s each on 16 vCPUs (AMD EPYC, Intel Xeon).", "r²SCAN+rVV10 elastic constants in VASP, 6 runs (96 to 101 atoms): 1,399 to 3,289 s each on 16 vCPUs (AMD EPYC, Intel Xeon).", "HSE06 levels in VASP, 4 runs (96 to 101 atoms): 340 to 584 s each on 16 vCPUs (AMD EPYC, Intel Xeon).", "r²SCAN optical spectrum in VASP, 4 runs (96 to 101 atoms): 788 to 1,396 s each on 16 vCPUs (AMD EPYC, Intel Xeon)."]}